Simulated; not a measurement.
{"formula": "VF4", "space_group": "I4/mmm", "property": "electric field gradients and quadrupole couplings", "method": {"name": "r²SCAN+U+rVV10 (U = 1 eV on V)", "program": "dft", "known_error": "In our tests on 74 crystals, none a known magnet or with a U, 83 quadrupole couplings lay typically 10% from the measured ones, but small ones can be far off, and in four salts with nearly degenerate d orbitals Fe's Mössbauer splittings were mostly 1.6 to 3 times too large."}, "notes": ["The gradients are for atoms at rest. Vzz is the tensor's principal value of largest size. A coupling is the size of eQVzz/h, for the isotope's tabulated quadrupole moment Q (Stone, IAEA, INDC(NDS)-0833, 2021). A site's number counts its element's sites in the structure's order.", "The gradients are those of the magnetic state, whose order, uneven filling of the orbitals or slight distortion can give a site a gradient or an asymmetry that the structure's symmetry forbids. Where it makes a site's atoms differ, the largest is given. An NQR line leaves out the hyperfine field of that order, which would split it.", "The remaining notes are on the crystal's structure and ground state.", "In our tests on five chlorides and bromides, the gap in r²SCAN with a U was up to 1.5 eV too narrow. We have tested no fluoride, whose gap may be several eV too narrow.", "r²SCAN+U+rVV10 can choose the wrong magnetic order, or give one to a crystal that really has none.", "A U can give moments to a compound with one d electron that really has none, as it does the metal SrVO₃, and VO₂, whose ions really pair."], "caution": "The crystal's structure or ground state is in some doubt; see the notes after the results.", "structure": {"cell": {"a": 3.835, "c": 7.966}, "sites": [["V", "2a", 0, 0, 0], ["F", "4c", 0, 0.5, 0], ["F", "4e", 0, 0, 0.2174]], "relaxed_in": "r²SCAN+U+rVV10 (U = 1 eV on V)", "starting_structure": "a calculated one from the Open Quantum Materials Database"}, "values": {"sites": {"V": {"Vzz_1e21_V_per_m2": -3.51, "asymmetry": 0.0, "Vzz_axis": "along c (towards a neighbouring F)", "isotope": "51V", "quadrupole_coupling_size_MHz": 4.42, "highest_NQR_line_MHz": 0.946}, "F1": {"Vzz_1e21_V_per_m2": 14.6, "asymmetry": 0.11}, "F2": {"Vzz_1e21_V_per_m2": 3.28, "asymmetry": 0.0}}}, "ground_state": {"method": "r²SCAN+U+rVV10", "program": "dft", "energy_above_hull_meV_per_atom": 0, "magnetic_order": "antiferromagnetic"}, "notes_on_the_results": {"notes": ["By Löwdin's projections, V's d orbitals hold 2.92 electrons, and dxy + dx²−y² − (dxz + dyz)/2 − dz² is +0.48, with z along the axis of Vzz. These counts move charge from anions to cations, so they compare only between sites with like neighbours, and to about 0.03 electron. A positive imbalance makes Vzz more positive, but uneven p orbitals, which aren't counted, often outweigh it.", "The remaining notes are on the crystal's structure and ground state.", "The electrons with a U may settle in several states, and this is the lowest that a search found in this cell."]}, "run_times": {"this_property": ["r²SCAN+U+rVV10 single point with electric field gradients (10 atoms, 300 k-points, spin-polarised): 11 s on 16 vCPUs (AMD EPYC).", "r²SCAN+U+rVV10 single point (10 atoms, 300 k-points, spin-polarised): 13 s on 16 vCPUs (AMD EPYC).", "Together these used 6.4 vCPU-minutes."]}}